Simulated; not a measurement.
{"molecule": "MoO(OMe)2", "what": "The cross section and rate for the ionisation of dimethoxooxomolybdenum by electrons, with its polarisability, in the gas", "formula": "C2H6MoO3", "ligands": {"OMe": "methoxo"}, "about": "Each species is calculated as one molecule in vacuum, in its lowest form found. Molecules are chosen to fill series, and some have never been made.", "series": ["The ions of MO(OMe)2, in the gas", "The ions of Mo(O)X2, in the gas", "The ions of MoOₙ(OMe)2, in the gas", "The ions of MoO(OMe)ₙ, in the gas"], "method": {"structure": "The lowest form found of the neutral, a singlet, from starts that the learned potential OrbMol-v2 proposed. It was relaxed in ωB97X-D3(BJ), in PySCF.", "cross_section": "The binary-encounter-Bethe (BEB) model of Kim and Rudd (Phys. Rev. A 50, 3954), a formula with no fitted constant, on the binding and kinetic energies of Hartree–Fock orbitals from PySCF 2.15.1. Those are in def2-TZVP. The level with the largest share (98%) of the orbital that ωB97X-D3(BJ)'s ion lacks is moved to ωB97M-V's vertical ionisation energy, as is any that lies above that, and the others keep Hartree–Fock's energies, which are often too deep. The rates depend strongly on those levels, so they're rougher than the peak. It's the total over all the ions that a collision gives, but leaves out excitation followed by autoionisation. Orbitals of like energies are listed together. Atoms beyond Ne have that basis uncontracted, and SBKJC core potentials, after Huo and Kim (Chem. Phys. Lett. 319, 576). Ionisation from those cores is left out.", "on_G₀W₀'s_levels": "The same sum, on ωB97X-D3(BJ)'s orbitals in that basis, with their binding energies from PySCF's G₀W₀ (density-fitted, by analytic continuation), and with no level moved. Each estimates a band of the photoelectron spectrum, without spin–orbit coupling, though beyond about 20 eV a real band often breaks up into satellites. Levels that DFT puts deeper than 40 eV only keep DFT's energies, and are marked so. A level's make-up is Löwdin's, in the free atoms' orbitals.", "dipole_and_polarisability": "ωB97M-V without its VV10 term, in PySCF, with all electrons in x2c-TZVPPall and diffuse functions. The polarisability is the electronic part alone, from the dipole in small static fields."}, "checks_against_measurements": ["On 1 measured peak cross section of a transition metal's compound, BEB on Hartree–Fock's levels is off by 0.30 Å² (2.0%), but that is too few to judge. BEB on G₀W₀'s levels is off by 9.7%.", "The rates, and the cross sections away from the peak, aren't checked.", "On 23 measured first photoelectron bands of transition metals' compounds (mostly closed shells), G₀W₀ is off by a mean of 0.25 eV (2.6%) and at most 0.7 eV, which passes the limit of 5% that was set beforehand. Their deeper levels aren't checked.", "On 16 measured polarisabilities (of hydrides, halides, three metallocenes and OsO4), ωB97M-V is off by a mean of 0.31 Å³ (3.6%), which passes the limit of 6% that was set beforehand, as do its trends. It had no case like this one, so this counts as unchecked."], "doubts": ["Some of these results are doubtful; see the notes after them."], "vertical_ionisation_energy_eV": {"ωB97M-V": 7.44, "PBE0-D3(BJ)": 7.13, "r²SCAN-D4": 6.91, "B2GP-PLYP-D3(BJ)": 7.11, "CCSD(T)": 7.26}, "Hartree–Fock_orbitals_[binding_eV,kinetic_eV,electrons]": [[9.2, 47.8, 2, "moved to the ionisation energy"], [12.5, 55.1, 6], [13.2, 47.4, 2], [13.8, 51.9, 4], [15.0, 58.1, 2], [17.2, 41.3, 2], [17.4, 35.3, 4], [17.6, 39.0, 2], [18.2, 49.4, 4], [25.4, 44.7, 4], [32.8, 82.9, 2], [36.4, 72.3, 4], [52.7, 50.5, 4], [53.8, 49.6, 2], [84.3, 33.0, 2], [307.2, 436.0, 4], [559.6, 794.4, 6]], "BEB_cross_section_Å²": {"8 eV": 0.11, "10 eV": 0.525, "12 eV": 0.896, "15 eV": 1.96, "20 eV": 4.54, "30 eV": 8.89, "50 eV": 12.9, "70 eV": 14.1, "100 eV": 14.2, "200 eV": 11.9, "500 eV": 7.26, "1000 eV": 4.48}, "its_peak": {"eV": 86, "Å²": 14.3}, "BEB_rate_coefficient_for_Maxwellian_electrons_m³_per_s": {"kT = 2 eV": {"value": 5.9e-16, "with_the_methods'_highest_and_lowest_ionisation_energies": [5.9e-16, 8.2e-16]}, "kT = 3 eV": {"value": 3.4e-15, "with_the_methods'_highest_and_lowest_ionisation_energies": [3.4e-15, 4.1e-15]}, "kT = 5 eV": {"value": 1.8e-14, "with_the_methods'_highest_and_lowest_ionisation_energies": [1.8e-14, 2.1e-14]}, "kT = 10 eV": {"value": 9.2e-14, "with_the_methods'_highest_and_lowest_ionisation_energies": [9.2e-14, 9.7e-14]}}, "on_G₀W₀'s_levels": {"G₀W₀_levels_[binding_eV,kinetic_eV,electrons,make-up]": [[7.3, 43.8, 2, "67% Mo 4d, 22% Mo 5s"], [11.1, 58.4, 6, "77% O 2p"], [12.0, 49.5, 2, "50% O 2p"], [12.6, 54.6, 4, "67% O 2p, 21% Mo 4d"], [13.3, 59.3, 2, "55% O 2p, 21% Mo 4d"], [16.0, 34.0, 2, "47% C 2p, 25% O 2p"], [16.0, 36.7, 6, "44% C 2p, 30% O 2p"], [16.4, 51.0, 2, "47% O 2p, 22% C 2p"], [16.7, 51.7, 2, "48% O 2p, 23% C 2p"], [22.6, 47.1, 4, "36% C 2s, 30% H 1s"], [27.3, 84.7, 2, "81% O 2s"], [31.0, 72.6, 4, "66% O 2s"], [46.0, 50.9, 2, "99% Mo 4p", "DFT's"], [47.4, 49.7, 4, "93% Mo 4p", "DFT's"], [73.9, 33.2, 2, "96% Mo 4s", "DFT's"], [281.2, 435.6, 4, "99% C 1s", "DFT's"], [523.4, 793.8, 6, "100% O 1s", "DFT's"]], "BEB_cross_section_Å²": {"8 eV": 0.156, "10 eV": 0.616, "12 eV": 1.2, "15 eV": 2.86, "20 eV": 6.16, "30 eV": 11.0, "50 eV": 15.3, "70 eV": 16.5, "100 eV": 16.4, "200 eV": 13.5, "500 eV": 8.19, "1000 eV": 5.03}, "its_peak": {"eV": 82, "Å²": 16.6}, "BEB_rate_coefficient_for_Maxwellian_electrons_m³_per_s": {"kT = 2 eV": 7.8e-16, "kT = 3 eV": 4.6e-15, "kT = 5 eV": 2.4e-14, "kT = 10 eV": 1.2e-13}, "agreement": "Its first level, at 7.30 eV, is 2% below ωB97M-V's vertical ionisation energy without its spin–orbit shift. Its peak is 16% above that on Hartree–Fock's levels, and its rate at kT = 3 eV is 35% above theirs."}, "in_ωB97M-V": {"dipole_moment_D": 3.97, "mean_polarisability_Å³": 12.6}, "atoms_in_ωB97X-D3(BJ)_Å": "Mo 0.000 0.000 0.000; O 0.004 1.637 -0.283; C -0.441 -0.942 3.057; O -0.271 -0.516 1.731; H -1.363 -1.524 3.135; H -0.503 -0.075 3.720; H 0.406 -1.566 3.352; C 0.602 -2.012 -2.445; O 0.319 -1.062 -1.451; H 1.049 -1.517 -3.310; H -0.327 -2.502 -2.749; H 1.295 -2.762 -2.056", "notes_on_the_results": {"doubts": ["The methods disagree on the spin of MoO(OMe)2: the triplet is lower in PBE0-D3(BJ) and r²SCAN-D4, by up to 0.10 eV. The relaxed MoO(OMe)2 is taken as the singlet in every method."]}, "run_times": ["ωB97X-D3(BJ) relaxations of a neutral species, with its vibrations, and its single points in four functionals and with spin–orbit coupling, and its ions at that structure, its Hartree–Fock orbitals and its dipole in small fields, in PySCF (12 atoms): 1,524 s on 8 vCPUs (Intel Xeon).", "a repeat of a neutral's Hartree–Fock orbitals, in PySCF (12 atoms): 18 s on 16 vCPUs (AMD EPYC).", "ωB97X-D3(BJ) single points of a neutral and its cation, with the neutral's Hartree–Fock orbitals and G0W0 levels, in PySCF (12 atoms): 107 s on 4 vCPUs (Intel Xeon)."]}